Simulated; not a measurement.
{"formula": "Y8Zr", "space_group": "I4/mmm", "property": "a calculation that gave no result", "of": {"calculation": "magnetocrystalline anisotropy", "settings": {"functional": "r2SCAN", "self-consistent": false}}, "method": {"name": "magnetocrystalline anisotropy, for the crystal as relaxed in r²SCAN", "program": "dft"}, "notes": ["The remaining notes are on the crystal's structure and ground state.", "r²SCAN can give a metal moments that are too large, or that the real one lacks, and can choose the wrong order."], "structure": {"cell": {"a": 10.607, "c": 5.129}, "sites": [["Y", "8h", 0.3396, 0.3396, 0], ["Y", "8i", 0.3228, 0, 0], ["Zr", "2a", 0, 0, 0]], "relaxed_in": "r²SCAN", "starting_structure": "a calculated one from the Alexandria database"}, "ground_state": {"method": "r²SCAN", "program": "dft", "energy_above_hull_meV_per_atom": 102, "magnetic_order": "antiferromagnetic"}, "notes_on_the_results": {"notes": ["The anisotropy is not settled, since the spins' response to spin–orbit coupling could not be solved."]}, "run_times": {"this_calculation": ["r²SCAN single point with force-theorem magnetic anisotropy, stopped by an error, 2 runs (9 atoms, 144 k-points, spin-polarised): 2.0 to 2.5 min each on 16 vCPUs (AMD EPYC)."]}}